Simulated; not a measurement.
{"formula": "CuFeAlO4", "space_group": "P2_1", "property": "relaxed structure and formation energy", "method": {"name": "r²SCAN+U (U = 2.5 eV on Fe)", "program": "dft", "known_error": "On oxides and halides with a U in our tests, it missed measured formation enthalpies by 0.03 eV per atom and volumes by 1% on average. Its competing phases and elements may have used any of our builds. Put on one zero, their energies agreed within 0.13 meV per atom in nine of ten, but about one magnetic run in fifty ended in another state."}, "notes": ["A learned potential took the relaxation's first steps, and DFT finished it. No distortion of lower symmetry was looked for, except any that an order of spins or orbitals brings, so the crystal may be unstable against one.", "The hull is built from a list of measured and predicted phases of these elements, in the same method. Most of those were relaxed by a learned potential and then loosely by DFT, which in a few left the potential's cell as it was.", "The energies of the metals with a U, and of O₂, F₂ and Cl₂, each have a shift that is fitted to measured formation enthalpies.", "A label such as Cu1 counts that element's sites, in the structure's order.", "The formation energy is relative to fcc Cu, Fe's fitted energy, fcc Al and O₂'s fitted energy.", "Our list of phases has no other structure of this formula, so none was compared.", "r²SCAN binds monovalent Cu in oxides too weakly against divalent Cu and the metal, by about 0.1 eV for each Cu atom in our test against measurement. So it makes Cu₂O unstable against CuO and Cu, though the real one is stable.", "Its gap is called direct or indirect in the zone of the magnetic cell, which is twice as large as the crystal's primitive cell and folds its bands.", "r²SCAN+U can choose the wrong magnetic order, or give one to a crystal that really has none."], "caution": "Some of these results are doubtful; see the notes after them.", "structure": {"cell": {"a": 5.733, "b": 8.369, "c": 5.788, "beta": 91.06}, "sites": [["Cu", "2a", 0.0025, 0, 0.2526], ["Cu", "2a", 0.2484, 0.7437, 0.5017], ["Fe", "2a", 0.2467, 0.1199, 0.7528], ["Fe", "2a", 0.2586, 0.3771, 0.2437], ["Al", "2a", 0.2495, 0.7489, 0.0012], ["Al", "2a", 0.497, 0.4966, 0.7495], ["O", "2a", 0.0141, 0.762, 0.7784], ["O", "2a", 0.0346, 0.7332, 0.2433], ["O", "2a", 0.258, 0.4944, 0.5249], ["O", "2a", 0.2634, 0.5183, 0.9782], ["O", "2a", 0.2626, 0.9816, 0.0208], ["O", "2a", 0.2678, 0.0008, 0.4738], ["O", "2a", 0.4763, 0.7324, 0.7571], ["O", "2a", 0.4979, 0.7667, 0.2231]], "relaxed_in": "r²SCAN+U (U = 2.5 eV on Fe)", "before_relaxation": {"source": "a calculated one from the Open Quantum Materials Database", "space_group": "P4_122", "cell": {"a": 5.748, "c": 8.376}, "sites": [["Cu", "4a", 0, 0.247, 0], ["Fe", "4c", 0.2534, 0.2534, 0.375], ["Al", "4b", 0.5, 0.2479, 0], ["O", "8d", 0.0265, 0.2627, 0.7368], ["O", "8d", 0.2632, 0.4806, 0.9841]]}}, "values": {"formation_energy_eV_per_atom": -2.01, "energy_above_hull_meV_per_atom": 53, "band_gap_eV": 0.89, "gap_is_direct": false, "least_direct_gap_eV": 0.94, "density_g_per_cm3": 5.03, "volume_Å3_per_atom": 9.92, "magnetic_order": "antiferromagnetic", "kind_of_order_is_decided_in_this_method": true, "net_moment_μB_per_formula_unit": 0.0, "dimensions_of_bonding": 3, "is_polar": true, "nearest_neighbours_Å": {"Fe–O": 1.84, "Al–O": 1.85, "Cu–O": 1.92}, "neighbours": {"Cu1 and Cu2": "6 O at 1.92 to 2.24 Å [CuO₆ octahedron, uneven bonds, angles 80 to 101°]", "Fe1 and Fe2": "4 O at 1.84 to 1.94 Å [FeO₄ tetrahedron]", "Al1 and Al2": "6 O at 1.85 to 1.98 Å [AlO₆ octahedron, angles 81 to 95°]", "O1, O3 and O6": "1 Fe at 1.84 to 1.90 Å, 1 Al at 1.85 to 1.89 Å and 2 Cu at 1.97 to 2.20 Å", "O2": "1 Fe at 1.87 Å, 1 Al at 1.89 Å and 2 Cu at 1.92 and 2.24 Å", "O4, O5, O7 and O8": "2 Al at 1.90 to 1.98 Å, 1 Fe at 1.91 to 1.94 Å and 1 Cu at 1.96 to 2.18 Å"}, "shortest_distances_of_other_pairs_Å": {"Cu–Al": 2.86, "Cu–Cu": 2.89, "Al–Al": 2.9, "Cu–Fe": 3.34, "Fe–Al": 3.35, "Fe–Fe": 3.49}, "lowest_mixture_of_other_formulas": [{"formula": "Al2O3", "space_group": "R-3c", "share_of_atoms": 0.357, "formation_energy_eV_per_atom": -3.397, "structure_is_from": "the Materials Project"}, {"formula": "Fe2O3", "space_group": "R-3c", "share_of_atoms": 0.357, "formation_energy_eV_per_atom": -1.703, "structure_is_from": "the Materials Project"}, {"formula": "CuO", "space_group": "C2/c", "share_of_atoms": 0.286, "formation_energy_eV_per_atom": -0.845, "structure_is_from": "the Materials Project"}], "energy_above_that_mixture_meV_per_atom": 53}, "notes_on_the_results": {"notes": ["The crystal's relaxation began in space group P4_122 with 28 atoms in the primitive cell, and didn't keep that symmetry.", "Through its 6 O, each Cu shares edges with 2 Cu and 4 Al, and corners with 6 Fe. Through its 4 O, each Fe shares corners with 6 Cu and 6 Al. Through its 6 O, each Al shares edges with 4 Cu and 2 Al, and corners with 6 Fe.", "Occupations of the d shells' natural orbitals, out of 1 for each spin, with U = 2.5 eV on Fe: Fe2, majority 1.00 × 2, 0.99 × 3 and minority 0.23, 0.22, 0.19, 0.13, 0.10; Fe1, majority 1.00 × 2, 0.99 × 3 and minority 0.22, 0.21, 0.20, 0.14, 0.10.", "The crystal has moments on Cu, which has no U, and in our tests on such compounds the gap in r²SCAN+U was typically a third of HSE06's."]}, "run_times": {"relaxation_and_ground_state": ["The learned potential PET-OMat, first guess at the structure, which DFT may not use (28 atoms): 16 s on 4 vCPUs (AMD EPYC).", "r²SCAN+U single point, 5 runs (28 atoms): from 23 s (64 k-points, light settings) to 34 s (36 k-points, spin-polarised) on 4 vCPUs (AMD EPYC), summing to 2.4 min.", "r²SCAN+U single point, 23 runs (spin-polarised): from 16 s (28 atoms, 64 k-points, light settings) to 99 s (56 atoms, 96 k-points) on 16 vCPUs, summing to 14 min.", "r²SCAN+U search for the lowest filling of the orbitals (28 atoms, 8 k-points, spin-polarised, light settings): 78 s on 4 vCPUs (AMD EPYC).", "r²SCAN+U relaxation, 4 runs (spin-polarised): from 31 s (28 atoms, 64 k-points, 6 steps) to 4.1 min (56 atoms, 36 k-points, 13 steps) on 16 vCPUs (AMD EPYC), summing to 6.3 min.", "r²SCAN+U single point (28 atoms, 36 k-points, spin-polarised): 64 s on 4 vCPUs (AMD EPYC).", "r²SCAN+U single point with band energies, 2 runs (56 atoms, 96 k-points, spin-polarised): 2.9 min (bands at 45 k-points) and 5.2 min (bands at 103 k-points) on 16 vCPUs (AMD EPYC).", "Together these used 7.8 vCPU-hours."]}}